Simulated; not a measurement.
{"material": "amorphous Si₅₃Ba₃₆Al₁₁ oxide", "family": "silicate glasses and oxynitrides", "design": {"base": "Si", "second": "Al", "second_percent": 11, "third": "Ba", "third_percent": 36, "fourth": null, "fourth_percent": 0, "nitrogen": 0}, "nominal_atomic_percent": {"Al": 4.26, "Ba": 13.93, "O": 61.32, "Si": 20.5}, "method": "The learned potential PET-MAD-S 1.6 cooled 6 melts of about 100 atoms (starting temperature 3800 to 4300 K) at 83 to 94 K/ps, with its pressure corrected to DFT's, to 45% of their starting temperature, and then to 300 K in a few ps. r²SCAN+rVV10 then relaxed each glass's atoms and volume at 0 K. Springs kept the hot anions from pairing. So fast a quench leaves more disorder than a real glass has, and the composition may really crystallise or unmix. VASP then calculated the cells in r²SCAN+rVV10 at one k-point, without spin. A cell counts as relaxed if no force is over 0.15 eV/Å. A learned potential proposes how the ions follow a strain or a field, and directions in which it slides are pinned. That can leave one cell's modulus a fifth too high. The moduli are Voigt's averages, an upper bound. Neighbours are counted within 1.32 times the cation's usual distance to its three nearest anions, and their means are over the cations. The mean bond length averages each kind of bond's median. The formation energy is from the elements' crystals and molecules, whose runs had their own cutoff and k-meshes, with no correction. The electrons' responses are plain r²SCAN's. The spectrum is of independent electrons on a finer mesh, with the empty bands raised by HSE06's shift. Tauc's line is fitted where α is 30,000 to 200,000 per cm, and no gap is given where it ends well below the cells' lowest transitions. The index is at 633 nm, from ε∞ in a finite field, with that spectrum's dispersion.", "check_against_measurements": {"summary": "Against measurements on dense films and bulk glasses of oxides and oxynitrides, this method's mean error, and its root-mean-square error in a change, were: density 1% low and 5% (45 cases); Young's modulus 18% low and 21% (29 cases); index 1% high and 3% (34 cases); dielectric constant κ 3% low and 37% (76 cases); Tauc gap 13% low and 23% (31 cases, and 1 with no value). Over amorphous materials of all sorts, they were 1% high and 2% for 50 bond lengths, and 1% high and 13% for 53 coordination numbers. No formation energy or thermal conductivity was compared.", "properties": {"density": {"bar": "met", "least_change_taken_as_resolved": "12%"}, "Young's modulus": {"bar": "missed, with an error in a change of 21% (23% among films), against a bar of 11% and 64% for predicting no change", "least_change_taken_as_resolved": "26%"}, "refractive index": {"bar": "missed, with an error in a change of 4.1% among films, against a bar of 3.5% and 19% for predicting no change", "least_change_taken_as_resolved": "7%"}, "dielectric constant κ": {"bar": "missed, with an error in a change of 37% (45% among films), against a bar of 15% and 90% for predicting no change", "least_change_taken_as_resolved": "57%"}, "Tauc gap": {"bar": "missed, with an error in a change of 23%, against a bar of 9% and 39% for predicting no change", "least_change_taken_as_resolved": "26%"}, "mean bond length": {"bar": "missed, with an error in a change of 2.7% among films, against a bar of 2% and 22% for predicting no change", "least_change_taken_as_resolved": "4%"}, "mean coordination number": {"bar": "missed, with an error in a change of 13% (15% among films), against a bar of 10% and 69% for predicting no change", "least_change_taken_as_resolved": "17%"}}}, "density_g_per_cm3": {"mean": 3.824, "standard_error": 0.018, "cells": 6}, "youngs_modulus_gpa": {"mean": 63.016, "standard_error": 2.335, "cells": 6}, "refractive_index": {"mean": 1.642, "standard_error": 0.004, "cells": 4}, "static_dielectric_constant": {"mean": 9.211, "standard_error": 0.33, "cells": 4}, "tauc_gap_ev": {"mean": 6.044, "standard_error": 0.054, "cells": 4}, "mean_coordination": {"mean": 5.27, "standard_error": 0.028, "cells": 6}, "mean_bond_length_angstrom": {"mean": 2.249, "standard_error": 0.01, "cells": 6}, "formation_energy_ev_per_atom": {"mean": -3.183, "standard_error": 0.003, "cells": 6}, "reuss_lower_bound_on_youngs_modulus_gpa": 58.84, "neighbours": {"Al": {"O": {"number": 4.077, "median_distance_angstrom": 1.754}}, "Ba": {"O": {"number": 7.5, "median_distance_angstrom": 2.816}}, "O": {"Al": {"number": 0.287, "median_distance_angstrom": 1.754}, "Ba": {"number": 1.707, "median_distance_angstrom": 2.816}, "Si": {"number": 1.333, "median_distance_angstrom": 1.629}}, "Si": {"O": {"number": 4.0, "median_distance_angstrom": 1.629}}}, "spectrum": {"note": "Near and below the gap it includes the defect states that so fast a quench leaves.", "photon_energy_ev": [5.0, 5.5, 6.0, 6.5, 7.0, 7.5, 8.0, 8.5, 9.0], "epsilon_2": [0.001, 0.01, 0.03, 0.106, 0.268, 0.568, 0.952, 1.482, 1.897]}, "notes_on_the_results": {"remarks": ["HSE06's highest filled and lowest empty levels at Γ, which may be a defect's, lie 5.33, 5.02, 5.33, 5.70 eV apart in the cells. It puts the six levels on each side of the gap 1.08 eV further apart, on average, than r²SCAN does.", "Tauc's line is fitted to the cells' mean r²SCAN spectrum of independent electrons, raised by that much, where α is 30,000 to 200,000 cm⁻¹. α first reaches 10,000 cm⁻¹ at 6.25 eV and 100,000 cm⁻¹ at 7.40 eV.", "The cells' own indices are 1.633, 1.650, 1.637, 1.647, and those cells' mean density is 3.822 g/cm³."]}, "run_times": ["melt and quench on the learned potential PET-MAD-S 1.6 (with VASP's single points, to correct its pressure), 6 runs (98 to 103 atoms): 4,966 to 8,586 s each on 4 vCPUs (AMD EPYC, Intel Xeon).", "r²SCAN+rVV10 relaxation in VASP, 6 runs (98 to 103 atoms): 242 to 1,346 s each on 16 vCPUs (AMD EPYC, Intel Xeon).", "r²SCAN response to a field in VASP, 4 runs (98 to 101 atoms): 703 to 1,989 s each on 16 vCPUs (AMD EPYC, Intel Xeon).", "r²SCAN+rVV10 force constants in VASP, 4 runs (98 to 101 atoms): 478 to 738 s each on 16 vCPUs (AMD EPYC, Intel Xeon).", "r²SCAN+rVV10 elastic constants in VASP, 6 runs (98 to 103 atoms): 1,069 to 1,656 s each on 16 vCPUs (AMD EPYC, Intel Xeon).", "HSE06 levels in VASP, 4 runs (98 to 101 atoms): 157 to 267 s each on 16 vCPUs (AMD EPYC, Intel Xeon).", "r²SCAN optical spectrum in VASP, 4 runs (98 to 101 atoms): 725 to 1,284 s each on 16 vCPUs (AMD EPYC)."]}